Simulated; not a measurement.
{"formula": "CrSb2", "space_group": "Pnnm", "property": "relaxed structure and ground state", "method": {"name": "BLYP", "program": "dft", "in_general": "The crystal is relaxed with density functional theory in a plane-wave PAW code, using BLYP, a GGA functional, with spin. DFT starts from a learned potential's guess (PET-MAD or PET-OMat) where that lies near the starting structure, and from the starting structure too where the guess goes far. A few collinear magnetic orders are tried wherever a moment survives, and the relaxation keeps the starting symmetry unless such an order lowers it. All this is at 0 K, for perfectly ordered crystals, without zero-point energy, spin–orbit coupling, a Hubbard U or long-range dispersion forces."}, "values": {"volume_Å3_per_atom": 24.94, "density_g_per_cm3": 6.56, "formation_energy_eV_per_atom": 0.135, "band_gap_eV": 0.0, "magnetic_order": "antiferromagnetic", "net_spin_moment_μB_per_formula_unit": 0.0, "largest_atomic_spin_moment_μB": 2.72}, "structure": {"cell": {"a": 6.121, "b": 7.064, "c": 3.462}, "sites": [["Cr", "2a", 0, 0, 0], ["Sb", "4g", 0.183, 0.3653, 0]], "relaxed_in": "BLYP", "starting_structure": "a measured one from the Crystallography Open Database", "before_relaxation": {"space_group": "Pnnm", "cell": {"a": 6.027, "b": 6.874, "c": 3.272}, "sites": [["Cr", "2a", 0, 0, 0], ["Sb", "4g", 0.1764, 0.3638, 0]]}}, "measured": ["Measured at an unlisted temperature: a = 6.027 Å, b = 6.874 Å and c = 3.272 Å (Acta Chemica Scandinavica A 33, 469, 1979; COD 9012573). The relaxed volume is 10.4% larger. In the measured cell, the relaxed fractional coordinates put every atom within 0.05 Å of its measured place."], "notes_on_the_results": {"notes": ["Relaxed CrSb₂: space group Pnnm, 6 atoms in the primitive cell, 24.94 Å³ per atom, 6.56 g/cm³", "Neighbours: Cr has 6 Sb (4 at 2.77 and 2 at 2.81 Å) [octahedron, angles 77 to 103°]. Sb has 3 Cr (2 at 2.77 and 1 at 2.81 Å) and 1 Sb at 2.94 Å. The shortest Cr–Cr distance is 3.46 Å.", "Formation energy: 0.135 eV per atom, from antiferromagnetic bcc Cr (space group Im-3m) and rhombohedral Sb (space group R-3m).", "Magnetism: antiferromagnetic, with no net moment. Spins are opposed in all of the Cr–Cr pairs at 3.46 Å and in half at 4.98 Å. The spins form alternating (011) layers, 3.1 Å apart. The moments within atomic spheres, whose radii are about 0.4 of each atom's shortest bond and so grow with it, are Cr ±2.72, Sb ±0.04 μB.", "This is the lowest state found from 20 collinear starts. On one structure close to the final one, rougher runs with fewer k-points give the states these energies in meV per Cr, by the share of Cr–Cr pairs that are opposed: this order (all at 3.46 Å, half at 4.98 Å, none at 6.12 Å and all at 7.06 Å), −121; all at 3.46 Å, half at 4.98 Å, all at 6.12 Å and none at 7.06 Å, −118; all at 3.46 Å, half at 4.98 Å, none at 6.12 Å and none at 7.06 Å, −114; half at 3.46 Å, 3/4 at 4.98 Å, none at 6.12 Å and half at 7.06 Å, −32; parallel, 0. With each relaxed and with the full k-points, this state lies 87 meV per Cr below parallel spins. The list leaves out further states, from +57 up.", "This order strains the crystal by up to 0.4% and shifts atoms by up to 0.01 Å, which is averaged out in the structure above.", "Band gap (BLYP): none, or under 0.05 eV, as the valence and conduction bands touch or nearly do. They are at most 0.04 eV apart, and the search goes no further. The density of states at the Fermi level, averaged over about 0.1 eV, is 0.11 per eV per atom."]}, "run_times": {"this_calculation": ["BLYP single point, 29 runs: from 4 s (6 atoms, 60 k-points, spin-polarised) to 2.0 min (12 atoms, 112 k-points, spin-polarised, light settings) on 4 vCPUs, summing to 12 min.", "BLYP single point, 9 runs (spin-polarised): from 12 s (12 atoms, 288 k-points) to 2.9 min (24 atoms, 144 k-points) on 16 vCPUs, summing to 7.5 min.", "BLYP relaxation, 5 runs (spin-polarised, 6 steps): from 55 s (12 atoms, 120 k-points) to 4.3 min (24 atoms, 32 k-points) on 16 vCPUs (Intel Xeon), summing to 8.9 min.", "BLYP single point with band energies, 4 runs (12 atoms, 288 k-points, spin-polarised): from 13 s (bands at 9 k-points) to 35 s (bands at 262 k-points) on 16 vCPUs, summing to 94 s.", "Together these used 5.6 vCPU-hours."]}}